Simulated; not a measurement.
{"formula": "Hf4MoS", "space_group": "C2/m", "property": "electric field gradients and quadrupole couplings", "method": {"name": "r²SCAN", "program": "dft", "known_error": "In our tests on 74 crystals, 83 quadrupole couplings of various elements lay typically 10% from the measured ones, and within 25% four times in five, though small ones can be far off."}, "notes": ["The gradients are for atoms at rest. Vzz is the tensor's principal value of largest size. A coupling is the size of eQVzz/h, for the isotope's tabulated quadrupole moment Q (Stone, IAEA, INDC(NDS)-0833, 2021). A site's number counts its element's sites in the structure's order.", "Spin–orbit coupling is left out, which can move the gradients at and beside Hf. In our tests it moved some heavy elements' by next to nothing, and Bi's in Bi₂Se₃ by over half."], "caution": "Some of these results are doubtful; see the notes after them.", "structure": {"cell": {"a": 11.335, "b": 3.413, "c": 8.121, "beta": 130.24}, "sites": [["Hf", "4i", 0.2611, 0, 0.8577], ["Hf", "4i", 0.4231, 0, 0.6516], ["Mo", "2a", 0, 0, 0], ["S", "2c", 0, 0, 0.5]], "relaxed_in": "r²SCAN", "starting_structure": "a calculated one from the Alexandria database"}, "values": {"sites": {"Hf1": {"Vzz_1e21_V_per_m2": -12.7, "asymmetry": 0.67, "isotope": "177Hf", "quadrupole_coupling_size_MHz": 1038, "highest_NQR_line_MHz": 212}, "Hf2": {"Vzz_1e21_V_per_m2": -7.44, "asymmetry": 0.86, "isotope": "177Hf", "quadrupole_coupling_size_MHz": 606, "highest_NQR_line_MHz": 120}, "Mo": {"Vzz_1e21_V_per_m2": 12.8, "asymmetry": 0.89, "isotope": "95Mo", "quadrupole_coupling_size_MHz": 6.81, "highest_NQR_line_MHz": 1.83}, "S": {"Vzz_1e21_V_per_m2": -2.85, "asymmetry": 0.48, "Vzz_axis": "at 13° to its shortest bond (to Hf)", "isotope": "33S", "quadrupole_coupling_size_MHz": 4.78, "highest_NQR_line_MHz": 2.48}}}, "ground_state": {"method": "r²SCAN", "program": "dft", "energy_above_hull_meV_per_atom": 59, "magnetic_order": "none"}, "notes_on_the_results": {"notes": ["By Löwdin's projections, S's p orbital along the axis of Vzz holds 1.52 electrons, and the two across it 1.50 each on average. These counts move charge from anions to cations, so they compare only between sites with like neighbours, and to about 0.03 electron. In our tests an imbalance of under 0.2 electron followed the gradient poorly.", "At Hf1, Hf2 and Mo, a coarser mesh of k-points may change the gradient by up to a quarter, or by 0.04 × 10²¹ V/m² where it is small.", "Where the asymmetry is near 1, Vzz's sign and axis say little."]}, "run_times": {"this_property": ["r²SCAN single point with electric field gradients, 2 runs (6 atoms): 26 s (1,728 k-points) and 40 s (3,300 k-points) on 16 vCPUs (AMD EPYC).", "r²SCAN single point (6 atoms, 756 k-points): 45 s on 4 vCPUs (AMD EPYC).", "Together these used 21 vCPU-minutes."]}}